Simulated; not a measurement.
{"formula": "Na2SrTa2O7", "space_group": "I4/mmm", "property": "band gap", "method": {"name": "HSE06, without phonons or spin–orbit coupling, but for the values that name the coupling", "program": "dft", "known_error": "In our tests on 25 oxides of early transition metals to which it gave 2 to 4 eV, HSE06 missed the measured gap, mostly an edge of absorption, by 0.4 eV on average, and was usually too wide."}, "notes": ["The change that spin–orbit coupling makes to the gap is from HSE06 made self-consistent with it.", "Coordinates of k are in the reciprocal axes of the conventional cell."], "structure": {"cell": {"a": 3.95, "c": 20.48}, "sites": [["Na", "4e", 0, 0, 0.1966], ["Sr", "2a", 0, 0, 0], ["Ta", "4e", 0, 0, 0.3963], ["O", "2b", 0, 0, 0.5], ["O", "4e", 0, 0, 0.3063], ["O", "8g", 0, 0.5, 0.0939]], "relaxed_in": "r²SCAN", "starting_structure": "a calculated one, made by putting other elements into a structure from the Materials Project or the Crystallography Open Database and relaxing it with the learned potential PET-OMat"}, "values": {"band_gap_eV": 3.61, "gap_type": "indirect", "valence_top_at": "zone-boundary point k = (0.5, 0.5, 0)", "conduction_bottom_at": "Γ", "least_direct_gap_eV": 4.08, "least_direct_gap_at": "Γ", "band_gap_with_spin_orbit_eV": 3.61, "least_direct_gap_with_spin_orbit_eV": 4.01}, "ground_state": {"method": "r²SCAN", "program": "dft", "energy_above_hull_meV_per_atom": 16, "band_gap_eV": 2.61, "band_gap_with_spin_orbit_eV": 2.6, "magnetic_order": "none"}, "run_times": {"this_property": ["HSE06 single point with band energies, 2 runs (12 atoms): 12 s (64 k-points, bands at 3 k-points) and 12 s (25 k-points, bands at 1 k-point) on 16 vCPUs.", "HSE06+SOC single point with band energies (12 atoms, 25 k-points, bands at 1 k-point): 34 s on 16 vCPUs (Intel Xeon).", "Together these used 15 vCPU-minutes."]}}